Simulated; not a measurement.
{"material": "amorphous Sb₁₉Ge₁₂Se₆₉", "family": "infrared chalcogenide glasses", "design": {"base": "Se", "second": "Sb", "second_percent": 19, "third": "Ge", "third_percent": 12, "fourth": null, "fourth_percent": 0}, "nominal_atomic_percent": {"Ge": 12.0, "Sb": 19.0, "Se": 69.0}, "method": "One cell of this glass, which learned potentials quenched from the melt and DFT then relaxed. One cell's values scatter about the glass's. The melts were cooled under a load, which was chosen to bring six trial glasses near their measured densities. So fast a quench leaves more disorder than a real glass has, and the composition may really crystallise or unmix. VASP then calculated the cells in r²SCAN+rVV10 at one k-point, without spin. A learned potential proposes how the ions follow a strain or a field, and directions in which it slides are pinned. That can leave one cell's modulus a fifth too high. The moduli are Voigt's averages, an upper bound. Neighbours are counted within 0.4 Å of the sum of their covalent radii but not across four-membered rings, and their means are over the atoms. The mean bond length averages each kind of bond's median. The formation energy is from the elements' crystals and molecules, with no correction. The electrons' responses are plain r²SCAN's. The spectrum is of independent electrons on a finer mesh, with the empty bands raised by HSE06's shift. Tauc's line is fitted where α is 100,000 to 400,000 per cm. The index is at 1550 nm, from that spectrum alone. The index leaves out the defects' absorption, below the Tauc gap or under 0.25 eV in r²SCAN. A nearly gapless cell's index can be a fifth from the others'.", "check_against_measurements": {"summary": "Against measurements on chalcogenide films and glasses, this method's mean error, and its root-mean-square error in a change, were: density 3% low and 4% (32 cases, and 1 with no value); Young's modulus 14% low and 20% (32 cases); index 7% high and 11% (18 cases); dielectric constant κ 4% high and 24% (8 cases, and 2 with no value); Tauc gap 22% low and 29% (27 cases). Over amorphous materials of all sorts, they were 1% high and 2% for 50 bond lengths, and 1% high and 13% for 53 coordination numbers. Between like materials the Tauc gap did no better than predicting no change. There were too few cases to judge dielectric constant κ. No formation energy or thermal conductivity was compared.", "properties": {"density": {"bar": "met", "least_change_taken_as_resolved": "10%"}, "Young's modulus": {"bar": "missed, with an error in a change of 20%, against a bar of 13% and 44% for predicting no change", "least_change_taken_as_resolved": "22%"}, "refractive index": {"bar": "missed, with an error in a change of 11%, against a bar of 3.5% and 22% for predicting no change", "least_change_taken_as_resolved": "13%"}, "mean bond length": {"bar": "missed, with an error in a change of 2.7% among films, against a bar of 2% and 22% for predicting no change", "least_change_taken_as_resolved": "4%"}, "mean coordination number": {"bar": "missed, with an error in a change of 13% (15% among films), against a bar of 10% and 69% for predicting no change", "least_change_taken_as_resolved": "17%"}}, "failed": {"Tauc gap, between like materials": "an error in a change of 29%, against a bar of 9% and 24% for predicting no change"}}, "atoms_in_the_cell": {"Ge": 12, "Sb": 20, "Se": 71}, "density_g_per_cm3": 4.728, "youngs_modulus_gpa": 18.769, "mean_coordination": 2.485, "mean_bond_length_angstrom": 2.503, "formation_energy_ev_per_atom": -0.158, "static_dielectric_constant": 14.736, "refractive_index": 2.876, "tauc_gap_ev": 1.584, "bulk_modulus_gpa": 14.36, "shear_modulus_gpa": 7.319, "electronic_dielectric_constant": 8.043, "hse06_gap_between_levels_at_gamma_ev": 1.321, "failures": [], "structure_from_the_learned_potential": {"cubic_cell_side_angstrom": 14.459, "positions_angstrom": {"Ge": [[12.634, 6.851, 3.484], [6.467, 1.14, 9.934], [9.437, 7.992, 5.416], [2.003, 13.232, 0.356], [9.072, 7.945, 9.2], [10.831, 5.189, 10.816], [6.889, 8.421, 13.523], [11.082, 3.59, 13.394], [10.477, 14.317, 4.58], [3.359, 8.465, 6.508], [1.984, 2.091, 1.425], [1.19, 0.967, 4.871]], "Sb": [[12.341, 10.221, 11.644], [4.055, 4.519, 4.93], [5.2, 1.249, 13.092], [8.448, 5.401, 3.141], [1.778, 5.977, 10.324], [4.522, 11.158, 13.807], [1.338, 6.016, 2.942], [0.618, 9.59, 14.351], [3.667, 2.115, 7.706], [9.679, 10.952, 7.265], [3.461, 12.327, 6.43], [0.501, 10.213, 8.725], [9.701, 1.827, 1.708], [5.683, 2.898, 2.169], [13.226, 5.714, 7.861], [7.882, 11.031, 1.357], [5.885, 6.464, 11.011], [10.066, 0.229, 8.791], [13.381, 12.869, 6.341], [6.797, 14.365, 5.801]], "Se": [[5.036, 14.404, 8.441], [10.664, 4.23, 1.141], [8.306, 10.144, 9.399], [2.866, 7.73, 1.627], [3.526, 1.29, 5.182], [12.604, 12.264, 9.444], [5.846, 9.014, 11.457], [5.52, 12.326, 4.879], [10.809, 8.403, 3.451], [7.044, 2.596, 14.432], [0.463, 2.528, 3.192], [4.261, 11.054, 8.628], [7.167, 6.099, 13.245], [9.896, 12.849, 0.912], [8.343, 13.866, 3.655], [12.547, 8.471, 13.764], [0.424, 1.884, 14.041], [11.011, 4.481, 8.582], [11.797, 1.133, 3.118], [9.275, 3.727, 11.857], [12.666, 4.957, 12.315], [0.065, 1.586, 6.912], [11.736, 10.421, 0.555], [5.91, 3.643, 6.411], [2.689, 10.247, 5.105], [13.477, 11.488, 1.772], [3.448, 3.831, 0.936], [13.6, 5.93, 1.503], [14.097, 13.527, 0.672], [3.195, 6.992, 13.884], [2.285, 4.654, 6.899], [4.218, 7.151, 4.758], [10.136, 12.827, 13.026], [8.83, 9.769, 13.718], [7.483, 6.208, 8.938], [13.384, 8.536, 9.939], [13.582, 10.307, 6.519], [13.446, 4.147, 5.763], [0.133, 4.215, 9.448], [11.705, 1.302, 13.492], [8.007, 12.98, 7.664], [0.113, 7.82, 4.399], [8.33, 2.882, 3.744], [10.842, 1.199, 6.49], [2.299, 4.423, 12.411], [10.249, 7.475, 11.186], [2.965, 13.249, 12.693], [9.64, 0.564, 12.472], [0.739, 13.16, 4.395], [3.246, 0.156, 1.864], [7.998, 6.137, 5.593], [11.58, 5.162, 4.788], [11.394, 12.157, 4.791], [5.728, 9.084, 0.99], [5.169, 2.838, 10.967], [1.768, 2.125, 12.131], [1.468, 7.888, 7.848], [8.257, 2.14, 8.779], [6.82, 14.092, 11.734], [13.076, 14.13, 10.812], [5.976, 5.469, 2.336], [0.15, 11.265, 12.345], [12.269, 1.586, 9.705], [10.743, 8.067, 7.43], [1.549, 0.49, 8.336], [6.199, 12.825, 0.472], [8.159, 9.972, 5.399], [2.321, 8.782, 12.569], [5.215, 9.087, 7.841], [2.698, 11.15, 1.273], [3.739, 5.306, 8.683]]}}, "structure_relaxed_by_dft": {"cubic_cell_side_angstrom": 14.629, "positions_angstrom": {"Ge": [[12.602, 6.903, 3.857], [6.544, 1.252, 9.862], [9.514, 8.006, 5.564], [1.931, 13.421, 0.22], [9.302, 8.042, 9.334], [11.062, 5.201, 10.995], [6.783, 8.523, 13.522], [11.369, 3.421, 13.48], [10.523, 14.23, 4.501], [3.692, 8.938, 6.707], [1.944, 2.122, 1.537], [1.071, 1.031, 4.894]], "Sb": [[12.627, 10.181, 11.887], [4.248, 5.216, 4.936], [5.395, 1.145, 13.13], [8.713, 5.321, 3.003], [1.817, 6.031, 10.496], [4.384, 11.209, 13.805], [1.109, 6.204, 3.501], [0.564, 9.567, 0.068], [3.679, 2.514, 7.416], [9.76, 11.031, 7.383], [3.271, 12.68, 6.271], [0.608, 10.453, 8.984], [9.898, 1.651, 1.591], [5.852, 2.725, 2.186], [13.587, 5.674, 8.104], [7.81, 11.131, 1.187], [5.925, 6.574, 10.931], [10.112, 0.249, 8.696], [13.383, 13.103, 6.452], [6.955, 14.543, 5.85]], "Se": [[5.092, 0.311, 8.205], [11.163, 3.92, 1.13], [8.666, 10.263, 9.692], [2.767, 7.892, 2.371], [3.414, 1.412, 5.021], [12.479, 12.552, 9.805], [5.749, 9.112, 11.449], [5.514, 12.584, 4.989], [10.799, 8.432, 3.592], [7.132, 2.587, 14.552], [0.261, 2.503, 3.184], [3.836, 11.67, 8.683], [7.115, 6.21, 13.223], [9.82, 12.891, 0.706], [8.372, 13.86, 3.614], [12.644, 8.511, 13.999], [0.53, 2.169, 14.202], [11.289, 4.498, 8.741], [11.906, 0.776, 3.007], [9.504, 3.729, 12.026], [12.891, 4.948, 12.504], [0.104, 1.683, 7.017], [11.828, 10.581, 0.513], [5.802, 3.652, 6.366], [2.817, 10.413, 5.067], [13.499, 11.791, 1.73], [3.536, 3.806, 1.28], [13.729, 6.312, 1.833], [14.186, 13.711, 0.536], [2.712, 6.589, 0.369], [2.38, 5.172, 6.873], [5.281, 7.449, 5.727], [10.098, 12.848, 12.973], [8.787, 9.765, 13.812], [7.622, 6.441, 8.917], [13.618, 8.642, 10.023], [13.943, 10.616, 6.731], [13.809, 4.248, 5.881], [0.335, 4.104, 9.635], [11.952, 1.121, 13.362], [8.022, 13.079, 7.786], [14.399, 7.876, 5.031], [8.586, 2.805, 3.615], [10.769, 1.123, 6.307], [2.777, 4.672, 12.543], [10.469, 7.481, 11.315], [2.9, 13.509, 12.737], [9.817, 0.44, 12.38], [0.465, 13.42, 4.436], [3.125, 0.1, 1.846], [8.423, 5.908, 5.532], [11.733, 4.979, 5.04], [11.488, 12.111, 4.87], [5.513, 9.174, 0.765], [5.317, 2.863, 11.079], [2.16, 2.393, 12.508], [1.844, 8.296, 8.116], [8.408, 2.247, 8.793], [6.915, 14.251, 11.551], [13.679, 14.491, 10.159], [6.136, 5.327, 2.463], [0.31, 11.135, 12.611], [12.423, 1.774, 9.49], [10.928, 8.123, 7.507], [1.014, 14.516, 8.329], [6.131, 12.87, 0.165], [8.084, 9.87, 5.718], [2.289, 8.236, 13.294], [5.319, 9.984, 8.074], [2.615, 11.309, 1.146], [3.805, 5.471, 8.794]]}}, "run_times": ["melt and quench on a learned NEP in LAMMPS, and an anneal on PET-MAD-S 1.6, 6 runs (97 to 103 atoms): 630 to 675 s each on 4 vCPUs (Intel Xeon).", "r²SCAN+rVV10 relaxation in VASP, 6 runs (97 to 103 atoms): 662 to 2,273 s each on 16 vCPUs (AMD EPYC, Intel Xeon).", "r²SCAN response to a field in VASP, 2 runs (97 to 103 atoms): 1,353 to 1,608 s each on 16 vCPUs (Intel Xeon).", "r²SCAN+rVV10 force constants in VASP, 2 runs (97 to 103 atoms): 387 to 707 s each on 16 vCPUs (AMD EPYC, Intel Xeon).", "r²SCAN+rVV10 elastic constants in VASP, 6 runs (97 to 103 atoms): 523 to 1,063 s each on 16 vCPUs (Intel Xeon).", "HSE06 levels in VASP, 4 runs (97 to 103 atoms): 164 to 214 s each on 16 vCPUs (AMD EPYC, Intel Xeon).", "r²SCAN optical spectrum in VASP, 4 runs (97 to 103 atoms): 398 to 543 s each on 16 vCPUs (Intel Xeon).", "r²SCAN response to a field in VASP, with no result, 2 runs: 101 to 107 s each on 16 vCPUs (AMD EPYC)."]}